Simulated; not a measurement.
{"formula": "Cs2NiO2", "space_group": "I4/mmm", "property": "magnetic ordering temperature, exchange couplings and magnons", "method": {"name": "r²SCAN+U+rVV10 (U = 2.4 eV on Ni) fit to collinear orders' energies, with a classical Monte Carlo", "program": "The DFT code and UppASD 6.0.2", "known_error": "On oxides and fluorides with a U it was mostly too low, and came within a quarter of the measured ordering temperature for 7 of 9 in our first test but only 1 of 11 in a second, where it gave 0.1 to 2 times the measured one, and it was far too high for a ferromagnetic iodide."}, "notes": ["The couplings are from the energies of collinear orders, with the relaxed crystal held. 14 runs were made, in cells of up to 20 atoms. The k-meshes have 16 to 36 points.", "The Curie–Weiss temperature is much rougher than an ordering temperature, and can have the wrong sign where couplings compete.", "A coupling's neighbours are the number of such pairs that an atom of its first site has, on average.", "With the same couplings, quantum spins S would have mean-field and Curie–Weiss temperatures (S + 1)/S times as large as these classical ones.", "With a U the couplings and magnons may still be too strong. Classical spins order too low, which can hide that in the temperature.", "The remaining notes are on the crystal's structure and ground state.", "In our tests on oxides, the gap in r²SCAN with a U missed measured ones by 0.5 eV on average, and was about as often too wide as too narrow.", "r²SCAN+U+rVV10 can choose the wrong magnetic order, or give one to a crystal that really has none."], "caution": "Some of these results are doubtful; see the notes after them.", "structure": {"cell": {"a": 4.336, "c": 13.553}, "sites": [["Cs", "4e", 0, 0, 0.3477], ["Ni", "2a", 0, 0, 0], ["O", "4e", 0, 0, 0.1248]], "relaxed_in": "r²SCAN+U+rVV10 (U = 2.4 eV on Ni)", "starting_structure": "a calculated one from the Materials Project"}, "values": {"neel_temperature_K": 5.0, "mean_field_temperature_K": 11, "curie_weiss_temperature_K": -19, "model_keeps_the_order": true, "magnon_bandwidth_meV": 4.0, "fastest_magnon_speed_km_per_s": 2.6, "mean_spins_with_what_they_induce_μB": {"Ni": 2.0}, "chief_couplings": [{"pair": "Ni–Ni", "distance_Å": 4.34, "neighbours": 4, "spins": "half opposed", "J_meV": -0.48}, {"pair": "Ni–Ni", "distance_Å": 6.13, "neighbours": 4, "spins": "opposed", "J_meV": -0.74}, {"pair": "Ni–Ni", "distance_Å": 7.44, "neighbours": 8, "spins": "half opposed", "J_meV": 0.01}, {"pair": "Ni–Ni", "distance_Å": 8.67, "neighbours": 4, "spins": "parallel", "J_meV": -0.01}]}, "ground_state": {"method": "r²SCAN+U+rVV10", "program": "dft", "energy_above_hull_meV_per_atom": 0, "magnetic_order": "antiferromagnetic"}, "notes_on_the_results": {"notes": ["They are fitted to E = −Σ J e·e over pairs of unit vectors, so a positive J favours parallel spins. There are 4 couplings, out to 8.7 Å, which take in those of longer bonds. The fit misses the energies by 0.01 meV per spin, where those energies span 4.0 meV per spin.", "All of one atom's couplings add up to: Ni +2.94 meV. In such a sum each counts as positive where it favours this order. In the model, parallel spins lie 3.9 meV per spin above this order, with the structure held.", "In the model this order is stable against every small turn, so no spiral, canting or other order lies lower.", "In one direction its order has next to no stiffness, since its layers or chains are hardly coupled or since couplings cancel, and a lone layer or chain of such spins never quite orders. So the Monte Carlo's figure is only an estimate: the temperature at which the order spreads across the finite sample that was simulated, or across one of its layers. Whether and where the real crystal orders would depend on its anisotropy and on quantum fluctuations, which are left out.", "The magnons are from linear spin-wave theory without anisotropy. The long waves' speed in the slowest direction couldn't be settled."]}, "run_times": {"this_property": ["r²SCAN+U+rVV10 single point, 10 runs (spin-polarised): from 11 s (10 atoms, 32 k-points) to 21 s (20 atoms, 16 k-points) on 4 vCPUs (AMD EPYC), summing to 2.5 min.", "r²SCAN+U+rVV10 single point, 4 runs (20 atoms, spin-polarised): from 7 s (18 k-points) to 13 s (24 k-points) on 16 vCPUs, summing to 39 s.", "UppASD, classical Heisenberg Monte Carlo temperature scan with the model's ground state and spin waves (2 spins and 20 couplings per cell, supercells of some thousands of spins): 20 s on 16 vCPUs (AMD EPYC).", "Together these used 26 vCPU-minutes."]}}